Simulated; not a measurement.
{"material": "amorphous SiO₂/largely crystalline HfO₂ with an oxide layer of 50% Ge and 50% Rb, at 3.6×10¹⁴ cations/cm²", "family": "thinner and thicker dipole layers between amorphous silica and largely crystalline hafnia", "design": {"dopant": "Rb", "codopant": "Ge", "share": 50, "cations": 4}, "added_cations_1e14_per_cm2": {"Ge": 1.81, "Rb": 1.81}, "method": "Learned potentials made this structure. NEP89 quenched the two films, and PET-MAD relaxed them, and then, with every mass set to 25 u, melted the middle of the stack at 5000 K, held it at 3200 K for 4.5 ps, cooled it to 1400 K in 9 ps and then to 100 K, and relaxed it. r²SCAN at 500 eV (PAW, Γ point, dipole correction) then relaxed it for up to 12 steps, towards 0.12 eV/Å. Atoms tagged 0 stayed where the potentials put them, and those tagged 2 moved as one body. The undoped stacks' and crystalline oxides' values were calculated beforehand in the DFT code, with the same PAW files. A threshold shift is the vacuum step of a blank, which is the same stack with a layer of HfO₂, less this stack's. The blank's layer has as many cations as this one. What HSE06 adds to the blank is taken from a blank with eight. No cell was tested for whether bonds still join the silica to the hafnia.", "check_against_measurements": "At this dose the method failed its check. With La, Al and Y, mean shifts from the blank were 0.165 V off, where predicting no shift gives 0.166, though the three came out in the measured order. From the stack with no layer, which wasn't the check's zero, they were 0.05 V off. The measured values were interpolated or scaled from other doses, and the other elements and quantities are unchecked at this one. No measured shift was compared for Ge. No measured shift was compared for Rb.", "limits": "There is no silicon channel, gate metal or fixed charge, and the layer was put at the interface by hand. The potentials have no explicit long-range electrostatics. PET-MAD's energies favour large dipoles more than r²SCAN's do, so it probably exaggerates differences between layers. The slab's free faces can set its gap. The melt's height is fixed by an assumed volume for each oxide, which the added thickness mostly repeats.", "note": "This is one small glass. Its step scatters from glass to glass by 0.6 to 1.2 V, depending on the layer, so only the mean of many is a prediction. A state's shares are as the DFT code divides it among the atoms, and another division would give other shares.", "zero_of_the_shifts": "The blank only adds HfO₂ to HfO₂, which should shift nothing, yet its vacuum step lies 0.21 ± 0.05 V from that of the stack with no layer, for an unknown cause. So the zero of these shifts is unsure by about that much, and those from the blank were mostly more negative than the measured ones.", "threshold_shift_of_all_cells_V": {"mean": -0.811, "standard_error": 0.086, "cells": 125, "mean_from_the_stack_with_no_layer": -0.596}, "r2SCAN": {"vacuum_step_hafnia_less_silica_eV": -2.093, "slab_gap_eV": 3.58, "highest_filled_state_shares": {"Si": 0.01, "O": 0.94, "Hf": 0.0, "Rb": 0.01, "Ge": 0.04}, "lowest_empty_state_shares": {"Si": 0.0, "O": 0.39, "Hf": 0.61, "Rb": 0.0, "Ge": 0.0}, "threshold_shift_V": -0.314, "largest_force_left_eV_per_angstrom": 0.233, "dopants": {"Ge": {"effective_coordination_number": 3.77, "oxygen_bond_angstrom": 1.761, "share_of_its_oxygens_on_Si": 0.38, "share_of_its_oxygens_on_Hf": 0.5}, "Rb": {"effective_coordination_number": 6.46, "oxygen_bond_angstrom": 3.043, "share_of_its_oxygens_on_Si": 0.79, "share_of_its_oxygens_on_Hf": 0.14}}, "Si_O_Si_bridges": 45, "oxygens_on_one_Si": 7, "O_O_bonds": 0}, "structure_from_the_learned_potentials": {"cell_angstrom": [10.5, 10.5, 28.0], "elements": "Si O O O O O Si O O O O O Si Si O Si O O O Si O O O Si O Si Si Si O O Si Si O Si Si Si O O O Si Si O Si O O Si O O O O O Si O Si O O O O Si O Si O Si O O O O O O O O O O O O O O O Hf Hf O O O O O Hf Hf Hf Hf O O O O O O O Hf O Hf Hf O Hf O Hf Hf O O O O O Hf O O O O O O Hf O O O Hf O O Hf Hf O Hf O O Hf O Hf Hf O Hf O O O O O O Hf Hf O Rb Rb Ge O O O Ge O", "tags": "110111110011111110000100100001110110001000001000001010101010001011100111111222121221212111212211212222212221112112122112121111122212212211122211111111111", "positions_angstrom": [[0.762, 1.688, 11.603], [9.337, 4.797, 11.306], [5.498, 1.942, 7.81], [5.084, 7.565, 11.626], [4.905, 2.176, 12.058], [3.546, 8.254, 9.687], [2.568, 6.99, 9.426], [7.388, 4.901, 15.532], [8.62, 5.064, 6.71], [3.021, 6.167, 8.016], [2.327, 1.835, 11.447], [4.969, 4.906, 12.325], [4.892, 8.701, 10.491], [5.801, 3.505, 12.173], [1.246, 8.193, 12.259], [7.907, 3.678, 14.596], [7.229, 6.183, 11.989], [2.45, 4.68, 5.807], [6.457, 4.384, 8.039], [3.416, 8.642, 6.271], [3.221, 0.674, 7.45], [8.034, 5.791, 9.373], [1.993, 8.897, 7.067], [6.089, 3.212, 6.988], [9.228, 4.412, 13.918], [8.752, 9.887, 7.332], [2.376, 6.126, 6.501], [6.188, 8.374, 7.822], [5.011, 3.895, 5.984], [3.945, 1.434, 9.843], [1.915, 6.704, 12.35], [3.824, 1.007, 11.461], [9.232, 0.253, 6.033], [7.83, 5.136, 10.845], [10.191, 4.424, 12.623], [0.744, 7.982, 7.594], [3.233, 3.182, 7.803], [9.786, 8.64, 7.505], [1.069, 7.558, 9.117], [7.53, 5.58, 7.826], [8.826, 3.444, 6.611], [0.48, 1.343, 7.65], [0.002, 1.269, 6.09], [3.533, 9.895, 5.241], [2.444, 6.22, 10.867], [3.462, 3.5, 6.203], [7.404, 2.807, 6.14], [4.726, 8.61, 7.204], [8.807, 0.345, 8.651], [3.287, 2.171, 5.296], [6.377, 1.704, 18.899], [3.953, 1.818, 8.352], [0.383, 0.314, 12.436], [2.821, 0.724, 5.844], [3.014, 6.82, 13.526], [9.991, 2.781, 5.684], [5.503, 6.802, 14.084], [9.069, 2.975, 8.153], [5.673, 6.373, 12.519], [6.768, 6.92, 7.404], [9.789, 1.638, 8.71], [0.836, 6.633, 6.663], [4.026, 6.89, 14.823], [7.237, 9.408, 7.158], [4.919, 10.176, 11.105], [10.369, 1.747, 10.216], [0.278, 2.953, 12.484], [3.229, 7.18, 5.59], [1.272, 0.677, 5.329], [3.644, 3.527, 17.376], [6.813, 3.326, 13.437], [6.128, 8.559, 9.424], [0.947, 5.35, 18.822], [8.963, 5.492, 19.105], [6.143, 5.108, 18.528], [10.096, 5.35, 22.71], [2.039, 5.355, 22.749], [7.607, 3.607, 20.941], [2.353, 1.939, 17.573], [0.891, 0.1, 22.33], [9.038, 1.775, 19.046], [10.133, 3.599, 20.753], [2.04, 8.849, 22.749], [5.908, 2.45, 16.59], [4.84, 5.361, 22.691], [10.422, 0.116, 18.626], [3.471, 8.854, 21.215], [10.265, 3.636, 18.664], [2.424, 5.217, 17.318], [3.799, 8.815, 18.781], [4.842, 1.861, 22.693], [1.015, 8.88, 18.549], [10.133, 7.101, 20.753], [4.882, 7.106, 20.733], [1.018, 1.903, 19.038], [6.435, 10.408, 16.98], [8.724, 5.357, 21.237], [3.658, 5.669, 15.805], [8.723, 1.857, 21.237], [0.891, 7.102, 22.332], [7.609, 7.109, 20.942], [6.132, 0.109, 22.325], [4.841, 8.858, 22.689], [2.166, 8.947, 16.61], [0.892, 3.601, 22.332], [2.353, 0.101, 20.931], [4.881, 3.604, 20.737], [1.288, 0.329, 17.025], [9.026, 7.225, 17.095], [3.618, 5.726, 18.918], [6.133, 3.608, 22.324], [8.636, 3.653, 17.47], [6.328, 8.9, 19.084], [7.281, 5.359, 22.754], [3.757, 1.704, 19.121], [2.355, 3.604, 20.935], [10.096, 8.857, 22.709], [7.723, 8.846, 17.619], [8.273, 2.275, 15.317], [2.042, 1.85, 22.749], [3.184, 10.443, 12.715], [6.133, 7.109, 22.322], [6.46, 7.25, 17.164], [1.424, 7.047, 16.908], [5.069, 7.172, 18.65], [7.736, 5.543, 17.355], [8.975, 10.479, 17.149], [3.472, 1.854, 21.217], [7.283, 1.86, 22.759], [7.605, 0.11, 20.943], [5.221, 3.314, 18.56], [7.28, 8.86, 22.755], [3.471, 5.356, 21.217], [5.09, 0.026, 18.661], [2.352, 7.104, 20.93], [8.723, 8.86, 21.236], [9.035, 8.834, 19.147], [1.141, 3.547, 17.041], [1.414, 9.28, 14.786], [4.88, 0.107, 20.736], [10.1, 1.851, 22.706], [10.131, 0.097, 20.75], [10.475, 7.129, 18.595], [7.858, 1.748, 17.245], [3.905, 0.511, 16.832], [9.4, 7.344, 14.241], [7.444, 0.56, 12.315], [5.342, 0.927, 15.788], [6.849, 3.815, 10.914], [3.854, 8.202, 15.785], [5.657, 0.428, 14.264], [1.653, 9.732, 13.095], [0.788, 5.613, 12.837]]}, "structure_after_r2SCAN": {"cell_angstrom": [10.5, 10.5, 28.0], "elements": "Si O O O O O Si O O O O O Si Si O Si O O O Si O O O Si O Si Si Si O O Si Si O Si Si Si O O O Si Si O Si O O Si O O O O O Si O Si O O O O Si O Si O Si O O O O O O O O O O O O O O O Hf Hf O O O O O Hf Hf Hf Hf O O O O O O O Hf O Hf Hf O Hf O Hf Hf O O O O O Hf O O O O O O Hf O O O Hf O O Hf Hf O Hf O O Hf O Hf Hf O Hf O O O O O O Hf Hf O Rb Rb Ge O O O Ge O", "tags": "110111110011111110000100100001110110001000001000001010101010001011100111111222121221212111212211212222212221112112122112121111122212212211122211111111111", "positions_angstrom": [[0.755, 1.608, 11.561], [9.36, 4.612, 11.225], [5.498, 1.942, 7.81], [5.106, 7.488, 11.552], [4.86, 2.192, 11.995], [3.523, 8.244, 9.684], [2.574, 6.959, 9.418], [7.281, 4.791, 15.228], [8.62, 5.064, 6.71], [3.021, 6.167, 8.016], [2.306, 1.774, 11.35], [5.046, 4.87, 12.296], [4.876, 8.669, 10.466], [5.827, 3.464, 12.028], [1.492, 8.067, 12.177], [7.957, 3.607, 14.36], [7.311, 6.123, 11.909], [2.45, 4.68, 5.807], [6.457, 4.384, 8.039], [3.416, 8.642, 6.271], [3.221, 0.674, 7.45], [8.101, 5.786, 9.341], [1.993, 8.897, 7.067], [6.089, 3.212, 6.988], [9.287, 4.432, 13.83], [8.752, 9.887, 7.332], [2.376, 6.126, 6.501], [6.188, 8.374, 7.822], [5.011, 3.895, 5.984], [3.986, 1.378, 9.823], [2.059, 6.546, 12.317], [3.82, 0.978, 11.442], [9.232, 0.253, 6.033], [7.878, 5.054, 10.763], [10.25, 4.325, 12.544], [0.744, 7.982, 7.594], [3.233, 3.182, 7.803], [9.786, 8.64, 7.505], [1.073, 7.533, 9.122], [7.53, 5.58, 7.826], [8.826, 3.444, 6.611], [0.48, 1.343, 7.65], [0.002, 1.269, 6.09], [3.533, 9.895, 5.241], [2.562, 6.104, 10.817], [3.462, 3.5, 6.203], [7.404, 2.807, 6.14], [4.726, 8.61, 7.204], [8.807, 0.345, 8.651], [3.287, 2.171, 5.296], [6.338, 1.702, 18.506], [3.953, 1.818, 8.352], [0.394, 0.16, 12.257], [2.821, 0.724, 5.844], [3.087, 6.497, 13.587], [9.991, 2.781, 5.684], [5.622, 6.841, 13.973], [9.069, 2.975, 8.153], [5.761, 6.327, 12.434], [6.768, 6.92, 7.404], [9.789, 1.638, 8.71], [0.836, 6.633, 6.663], [4.174, 7.034, 14.716], [7.237, 9.408, 7.158], [4.875, 10.121, 11.115], [10.318, 1.763, 10.224], [0.302, 2.827, 12.528], [3.229, 7.18, 5.59], [1.272, 0.677, 5.329], [3.654, 3.549, 16.846], [6.956, 3.206, 13.156], [6.13, 8.569, 9.422], [0.982, 5.329, 18.492], [8.994, 5.478, 18.695], [6.151, 5.104, 18.133], [10.094, 5.32, 22.296], [2.037, 5.326, 22.335], [7.605, 3.578, 20.527], [2.361, 1.956, 17.133], [0.889, 0.07, 21.916], [9.041, 1.75, 18.663], [10.131, 3.57, 20.339], [2.038, 8.82, 22.335], [5.933, 2.426, 16.181], [4.838, 5.332, 22.277], [10.433, 0.108, 18.236], [3.469, 8.825, 20.801], [10.274, 3.616, 18.264], [2.416, 5.225, 17.038], [3.762, 8.775, 18.201], [4.84, 1.831, 22.279], [1.007, 8.862, 18.222], [10.131, 7.072, 20.339], [4.88, 7.077, 20.319], [1.018, 1.909, 18.608], [6.449, 10.391, 16.597], [8.722, 5.328, 20.823], [4.06, 6.187, 16.129], [8.721, 1.828, 20.823], [0.889, 7.073, 21.918], [7.607, 7.08, 20.528], [6.13, 0.08, 21.911], [4.839, 8.829, 22.275], [2.208, 8.949, 16.364], [0.89, 3.572, 21.918], [2.351, 0.072, 20.517], [4.879, 3.575, 20.322], [1.328, 0.301, 16.682], [9.054, 7.198, 16.686], [3.639, 5.543, 18.632], [6.131, 3.579, 21.91], [8.63, 3.629, 17.114], [6.276, 8.849, 18.648], [7.279, 5.33, 22.34], [3.732, 1.726, 18.688], [2.353, 3.575, 20.52], [10.094, 8.828, 22.295], [7.726, 8.818, 17.234], [8.376, 2.195, 15.017], [2.041, 1.821, 22.335], [3.178, 10.495, 12.756], [6.131, 7.08, 21.908], [6.515, 7.231, 16.749], [1.457, 7.012, 16.582], [5.029, 7.061, 18.117], [7.75, 5.527, 16.975], [8.99, 10.454, 16.781], [3.47, 1.824, 20.803], [7.281, 1.831, 22.345], [7.603, 0.081, 20.529], [5.185, 3.318, 18.121], [7.278, 8.831, 22.341], [3.469, 5.327, 20.803], [5.09, -0.001, 18.237], [2.35, 7.075, 20.516], [8.721, 8.83, 20.822], [9.028, 8.795, 18.75], [1.137, 3.582, 16.65], [1.247, 9.194, 14.606], [4.878, 0.078, 20.322], [10.098, 1.822, 22.292], [10.129, 0.068, 20.336], [10.471, 7.107, 18.204], [7.857, 1.706, 16.897], [3.934, 0.552, 16.409], [9.421, 7.434, 13.834], [7.541, 0.527, 11.817], [5.388, 0.893, 15.367], [6.814, 3.804, 10.735], [3.839, 8.506, 15.246], [5.831, 0.368, 13.88], [1.687, 9.653, 12.986], [0.856, 5.506, 12.71]]}, "run_times": ["melt and quench of 2 cells with the learned potential PET-MAD, 64 runs (153 atoms): 1,929 to 5,661 s each on 4 vCPUs (AMD EPYC, Intel Xeon).", "r²SCAN relaxation, 128 runs (153 atoms): 96 to 841 s each on 16 vCPUs (AMD EPYC, Intel Xeon).", "HSE06 single point, 4 runs (153 atoms): 446 to 728 s each on 16 vCPUs (AMD EPYC, Intel Xeon)."]}